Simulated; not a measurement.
{"formula": "Cu2ZnGeTe4", "space_group": "I-42m", "property": "dilute substitutional solute", "of": {"solute": "Se"}, "method": {"name": "r²SCAN+rVV10 supercell, relaxed in a fixed cell and corrected for its strain", "program": "dft", "known_error": "In pure non-magnetic metals, plain r²SCAN missed 22 measured heats of solution by 0.13 eV on average and up to 0.5, 32 changes of volume by 0.6 Å³ and up to 3.8, with transition metals' the worst, and 18 bindings with a vacancy by 0.07 eV and up to 0.2, and all three heats at saturation were 0.3 to 0.7 eV too high; no compound was checked."}, "notes": ["One atom of Se took the place of one of Te or Zn or Ge or Cu in a supercell of 48 atoms that repeats every 11.2 Å, and the atoms were relaxed in the fixed cell. Each of four unlike sites was calculated.", "The values leave out spin–orbit coupling.", "The remaining notes are on the crystal's structure and ground state.", "r²SCAN+rVV10 puts Cu's and Ag's filled d levels too high, so such a compound's gap is typically 0.6 to 1.1 eV too narrow, and can close."], "caution": "Some of these results are doubtful; see the notes after them.", "structure": {"cell": {"a": 5.994, "c": 11.917}, "sites": [["Cu", "4d", 0, 0.5, 0.25], ["Zn", "2a", 0, 0, 0], ["Ge", "2b", 0, 0, 0.5], ["Te", "8i", 0.2487, 0.2487, 0.3674]], "relaxed_in": "r²SCAN+rVV10", "starting_structure": "a calculated one from the Materials Project"}, "values": {"replaces": "Te", "heat_of_solution_from_its_element_eV": -0.44, "chemical_potential_of_the_replaced_atom_for_that_heat_from_its_element_eV": -0.14, "heat_of_solution_at_saturation_eV": 0.29, "change_of_volume_Å3_per_solute_atom": -11.2}, "ground_state": {"method": "r²SCAN+rVV10", "program": "dft", "energy_above_hull_meV_per_atom": 14, "magnetic_order": "none"}, "notes_on_the_results": {"notes": ["Its heat of solution on Te is −0.44 eV, counted from trigonal Se (space group P3_121), so dissolving it gives off heat. That is for the growth of the host that favours the solute most, with a chemical potential, counted from the element at 0 K, of −0.14 eV for Te, in equilibrium with elemental Ge and solid GeTe from Alexandria. The heat would be 1.15 eV on Zn, 1.25 eV on Ge and 1.80 eV on Cu, in the growth that favours each. So those differences needn't be site preferences. The Se prefers the site of Te to that of Zn by 1.73 eV where the host is grown poorest in Te, and the site of Te to that of Zn by 1.45 eV where it is poorest in Zn or Ge or Cu. At saturation the heat on Te is 0.29 eV, with chemical potentials, counted from the elements at 0 K, of −0.59 eV for Se and 0.00 eV for Te, in equilibrium with solid ZnTe from the Materials Project and solid ZnSe from the Materials Project. The higher the heat at saturation, the less dissolves.", "With the Se on Te, relaxing moves the nearest atoms: 2 Cu by 0.16 Å inwards; 1 Ge by 0.11 Å inwards; 1 Zn by 0.13 Å inwards. The Se ends 0.06 Å off the site, and as nearest neighbours has 2 Cu at 2.41 Å, 1 Ge at 2.47 Å and 1 Zn at 2.51 Å. By the cell's stress and the host's bulk modulus, each atom of Se would shrink the crystal by 11.2 Å³, or 42% of a mean atom's volume. For the fixed cell's strain, 0.01 eV has been taken off its energy there. This state has no moments, and no run started with one on the solute.", "On Zn the Se would change the volume by +13.6 Å³, ends 0.88 Å off the site, and has 3 Te at 2.63 to 2.84 Å. On Ge it would change the volume by +8.9 Å³, and has 4 Te at 2.80 Å. On Cu it would change the volume by +13.5 Å³, ends 1.32 Å off the site, and has 2 Te at 2.63 to 2.72 Å.", "No site between the atoms was calculated. Each cell was relaxed again after the Se had been pushed 0.3 Å off its place, so that no symmetry could hold it. That gained no more than 0.02 eV. A lower form may still have been missed. Zero-point motion and the entropy of vibrations are left out.", "Only the neutral solute was calculated. The host's bands only touch or overlap slightly, so the real crystal may have a gap, and a charged solute may then cost less."]}, "run_times": {"this_property": ["Choice of a supercell: 3 s on 16 vCPUs (AMD EPYC).", "r²SCAN+rVV10 single point (8 atoms, 840 k-points): 34 s on 16 vCPUs (AMD EPYC).", "r²SCAN+rVV10 single point, 10 runs: from 42 s (8 atoms, 840 k-points) to 5.2 min (48 atoms, 140 k-points) on 16 vCPUs (AMD EPYC), summing to 25 min.", "r²SCAN+rVV10 relaxation in a fixed cell, 12 runs (48 atoms, 12 k-points): from 47 s (4 steps) to 2.7 min (17 steps) on 16 vCPUs (AMD EPYC), summing to 15 min.", "Together these used 11 vCPU-hours.", "Its runs, timed or not, include those on the perfect crystal, but not any shared ones behind its elements' energies and its competing phases."]}}